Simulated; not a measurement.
{"formula": "VMnFe4", "space_group": "P2/c", "property": "plasma frequency and Fermi velocity", "method": {"name": "r²SCAN", "program": "The DFT code and BoltzTraP2 26.3.1", "known_error": "In our tests on 28 metals, its plasma frequencies missed the measured ones by 13% in the median and were mostly too high, most of all in the magnets Fe and FeSn, at 1.7 and 2.6 times the measured."}, "notes": ["BoltzTraP2 interpolated the bands from 403 irreducible k-points. The sums over the Fermi surface are at 300 K, without spin–orbit coupling. The plasma frequency is Drude's, unscreened. All electrons are taken to have one mean free path λ, which isn't calculated. Correlations that make electrons heavier are left out.", "These are the figures of the magnetic order that is given, and can change much with that order.", "The remaining notes are on the crystal's structure and ground state.", "r²SCAN puts the magnetic metals Cr, Fe and Co too low in energy beside many of their compounds, so one that has been made can seem unstable, most of all where that element is among its competing phases.", "r²SCAN can give a metal moments that are too large, or that the real one lacks, and can choose the wrong order."], "values": {"plasma_frequency_eV": 3.6, "rms_fermi_velocity_1e5_m_per_s": 3.08, "resistivity_times_mean_free_path_1e-16_ohm_m2": 13.5, "lowest_plasma_frequency_eV": 2.68, "highest_plasma_frequency_eV": 4.8, "resistivity_times_mean_free_path_along_best_axis_1e-16_ohm_m2": 8.11, "resistivity_times_mean_free_path_along_worst_axis_1e-16_ohm_m2": 21.2, "spin_polarisation_of_current_percent": 52}, "structure": {"cell": {"a": 2.542, "b": 8.188, "c": 7.064, "beta": 89.83}, "sites": [["V", "2e", 0, 0.1247, 0.25], ["Mn", "2e", 0, 0.6251, 0.25], ["Fe", "4g", 0.3597, 0.374, 0.0835], ["Fe", "4g", 0.3414, 0.1233, 0.5833]], "relaxed_in": "r²SCAN", "starting_structure": "a calculated one from the Alexandria database"}, "ground_state": {"method": "r²SCAN", "program": "dft", "energy_above_hull_meV_per_atom": 119, "magnetic_order": "ferrimagnetic"}, "notes_on_the_results": {"notes": ["The plasma frequency is 4.80 eV along a, 2.92 along c and 2.68 along b, with a root mean square of 3.60.", "The resistivity times λ is 8.11 × 10⁻¹⁶ Ω m² along a, 19.4 along c and 21.2 along b, with a harmonic mean of 13.5.", "The mean plasma frequency is 3.14 eV for the majority spin and 1.76 eV for the minority spin, which add in squares. In these sums the two spins have 0.30 and 0.34 states per eV and atom, with root-mean-square velocities of 3.90 and 2.07 × 10⁵ m/s. With one relaxation time, the current's spin polarisation is 52%, in favour of the majority spin."]}, "run_times": {"this_property": ["r²SCAN single point with band energies, 4 runs (12 atoms, 560 k-points, spin-polarised): from 32 s (bands at 201 k-points) to 76 s (bands at 320 k-points) on 16 vCPUs, summing to 3.8 min.", "BoltzTraP2, band interpolation and Boltzmann transport, 2 runs (12 atoms, 24 bands): 7 s (164 irreducible k-points) and 8 s (403 irreducible k-points) on 4 vCPUs (AMD EPYC).", "Together these used 61 vCPU-minutes."]}}